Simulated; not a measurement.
{"formula": "CaAgScF6", "space_group": "P4_2nm", "property": "lattice thermal conductivity", "of": {"temperature_K": 600}, "method": {"name": "the phonons' Boltzmann equation with three-phonon, four-phonon and isotope scattering, and wave-like tunnelling between branches, on forces from r²SCAN", "program": "The DFT code, phono3py 4.13 and FourPhonon 1.3, with our own scripts for the force constants", "known_error": "In our tests near 300 K, some in PBEsol, crystals that were too anharmonic for this method or had imaginary modes came out at 0.3 to 4 times the measured value."}, "notes": ["The crystal is taken as perfectly ordered, and any mixing of its elements on one kind of site, as in a solid solution, would usually lower the conductivity, and greatly if their masses differ widely.", "An element's sites are numbered in the order in which the structure lists them.", "Wavevectors q are in the reciprocal axes of the conventional cell.", "The remaining notes are on the crystal's structure and ground state.", "r²SCAN puts Cu's and Ag's filled d levels too high, so such a compound's gap is typically 1 to 2 eV too narrow, and can close."], "caution": "Some of these results are doubtful; see the notes after them.", "values": {"conductivity_W_per_m_K": null}, "structure": {"cell": {"a": 5.17, "c": 10.36}, "sites": [["Ag", "2a", 0, 0, 0], ["Ca", "2a", 0, 0, 0.3291], ["Sc", "2a", 0, 0, 0.6652], ["F", "4c", 0.1759, 0.1759, 0.5127], ["F", "4c", 0.196, 0.196, 0.8029], ["F", "4c", 0.2245, 0.2245, 0.1786]], "relaxed_in": "r²SCAN", "starting_structure": "a calculated one from the Alexandria database"}, "ground_state": {"method": "r²SCAN", "program": "dft", "energy_above_hull_meV_per_atom": 41, "magnetic_order": "none"}, "notes_on_the_results": {"notes": ["The conductivity isn't settled, since in displacements as large as thermal motion's at 600 K the cubic forces are 32.9% of the harmonic ones, and we trust force constants of the lattice at rest only up to 30%. The fitted force constants give no imaginary phonon.", "Its phonons' widths are on average 23.5% of their frequencies, counting none as over 100%, where we trust this perturbation theory only up to 8%. Without four-phonon scattering, whose calculated rates are unsure once they are so high, the mean width would be 11.9%. The solution itself came to 0.94 W/(m K), as a mean over directions. That and the figures below may be far off, and count as no values. In our tests, crystals that were too anharmonic mostly came out at 0.4 to 0.9 times their measured conductivities, but CuI at 4 times. The force constants were fitted to the forces in 78 randomly displaced supercells, with Born charges found by perturbation theory with r²SCAN.", "By direction, the solution came to 0.95 W/(m K) in the plane of a and b, and 0.92 along c.", "The heat capacity is 2.60 MJ/(m³ K). In displacements as large as classical thermal motion's, the cubic forces are 33% of the harmonic ones. The strongest bonds set that figure, which says little of a loosely held atom. Over all the modes, most of which carry little heat, the phonons' widths are on average 23.5% of their frequencies, and would be 11.9% without four-phonon scattering. Four-phonon collisions make 45% of the scattering of those that carry the heat.", "Half of the heat is carried by phonons below 63 cm⁻¹, and nine tenths below 420, in a spectrum that reaches 563. Half is carried by free paths of over 0.54 nm, in modes that hold 4.5% of the heat capacity. Half is carried by phonons that are faster than 1.6 km/s, and half by those that live longer than 0.31 ps. These medians follow whichever modes still carry the heat, so more scattering can raise them.", "By frequency, in steps of 50 cm⁻¹ from zero, the shares of the heat are 46, 18, 5, 5, 7, 5, 2, 1, 2 and 4%, with 5% above 500. By branch, counted from the lowest at each wavevector, the first 6 carry 17, 12, 11, 6, 3 and 3%, and the other 48 together 48%.", "These are the 8 modes with the largest shares of the heat on this mesh of 405 wavevectors, each with its number of equivalent wavevectors, its frequency, speed and lifetime, and their joint share: branch 1 at q = (1/9, 0, 0), ×4, 12 cm⁻¹, 1.6 km/s, 11 ps, 3.8%; branch 4 at q = (0, 0, 1/5), ×2, 36 cm⁻¹, 5.5 km/s, 1.7 ps, 2.9%; branch 2 at q = (1/9, 0, 1/5), ×8, 26 cm⁻¹, 2.8 km/s, 1.4 ps, 2.4%; branch 1 at q = (1/9, 0, 1/5), ×8, 22 cm⁻¹, 2.1 km/s, 2.1 ps, 2.0%; branch 3 at q = (1/3, 2/9, 0), ×8, 43 cm⁻¹, 3.8 km/s, 0.81 ps, 1.8%; branch 3 at q = (2/9, 1/9, 1/5), ×16, 42 cm⁻¹, 2.5 km/s, 0.69 ps, 1.4%; branch 3 at q = (2/9, 2/9, 1/5), ×8, 42 cm⁻¹, 2.6 km/s, 1.2 ps, 1.2%; branch 2 at q = (1/9, 0, 0), ×4, 26 cm⁻¹, 3.2 km/s, 0.90 ps, 1.2%. The modes nearest Γ also stand for the longer waves that the mesh misses, so their shares, and those of the lowest frequencies, depend on the mesh. The four-phonon rates are sampled at random, so the lifetime and share of a mode that is scattered mostly that way can be far off.", "It would be 27% higher without four-phonon scattering, the same with one isotope of each element, and the same by relaxation times, which treat every collision as resisting the flow. Tunnelling between modes gives 77% of it, or 0.72 W/(m K), which is left out of the shares of the heat above. In grains of 100 nm, whose walls scatter every phonon, it is 0.93 W/(m K), or 99% as much. That includes 0.72 W/(m K) of tunnelling, which was calculated again with the walls' scattering added to the modes' widths. Of the heat in those grains, tunnelling aside, half is carried below 65 cm⁻¹ and nine tenths below 428, and the lowest three branches carry 39%. With tunnelling, the conductivity within such a grain is 0.94 W/(m K) along a, 0.94 along b and 0.91 along c. Tunnelling isn't calculated again for the mean values without four-phonon scattering and with one isotope of each element, but is held at 0.72 W/(m K).", "By the fitted force constants, the lowest optical mode at Γ is 27 cm⁻¹, moving the atoms mostly perpendicular to c, with 100% of its kinetic energy on F (42% on F3 and 34% on F2); and the lowest mode of the waves that double the cell, at M, is 17 cm⁻¹, moving the atoms mostly perpendicular to c, with 58% of its kinetic energy on Ag and 30% on F (11% on F3 and 10% on F1). Under 40 cm⁻¹ the fit can be off by tens of cm⁻¹, and can hide a weak instability. A mode can be low because its atoms are heavy, so these shares needn't show which atom is held most loosely.", "At 600 K its phonons are strongly damped. Heat then also shifts their frequencies, which is left out, and can change the value by a third or more.", "A separate calculation of its harmonic spectrum, by frozen waves, found no imaginary mode at its own wavevectors."]}, "run_times": {"this_property": ["Drawing of randomly displaced supercells: 1 s on 4 vCPUs (Intel Xeon).", "r²SCAN single point, 82 runs: from 7 s (54 atoms, 2×2×2 k-mesh) to 28 s (90 atoms, 2×2×2 k-mesh) on 16 vCPUs (AMD EPYC), summing to 18 min.", "r²SCAN DFPT permittivity and Born charges with their ground state (18 atoms, 75 k-points, further k-points of its own for the field's response): 15 s on 16 vCPUs (AMD EPYC).", "phono3py and FourPhonon, phonon Boltzmann transport with three-phonon scattering and randomly sampled four-phonon processes, after a fit of force constants to given forces (18 atoms, 405 three-phonon q-points): 2.4 min on 16 vCPUs (AMD EPYC).", "Together these used 5.5 vCPU-hours."]}}